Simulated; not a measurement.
{"defect": "a dangling bond on C, backed by three Si", "passivant": "F", "place": "1.0 Å into the 4H-SiC from interface 2, the C face, (000-1), of 4H-SiC under SiO₂", "stack": "SiO₂ on the polar faces of 4H-SiC", "series": ["one dangling bond's passivants (at H185, a dangling bond on C, backed by three Si) in a stack of SiO₂ on the polar faces of 4H-SiC, by the passivant", "F on the dangling bonds in a stack of SiO₂ on the polar faces of 4H-SiC"], "model": "The clean cell has 282 atoms and is 11.1 × 11.1 Å in the plane. It repeats 15 Å of 4H-SiC and 11 Å of amorphous SiO₂, with no vacuum. In the plane the 4H-SiC has r²SCAN's lattice constant (a = 3.078 Å). The film is one small, fully bonded network of about 2.2 g/cm³, which stands in for the glass. Interface 1 has 11 Si–O bonds to the film, with one C adatom on three Si. Interface 2 has eight C–Si and three C–O bonds to the film. The cell is one of 48 networks that were annealed by switching bonds under a model of springs, with eight H atoms on chosen sorts of site. The learned potential PET-MAD relaxed the lowest, and r²SCAN chose among eight for a low energy, a clean gap, a small field in the channel and a usual density. The cell was aged until 47 anneals and pushes with PET-MAD proposed nothing that r²SCAN put 0.01 eV lower. r²SCAN then relaxed its atoms and its period. A real interface has many local structures, and this is only one.", "method": "Plane-wave PAW DFT in our DFT code, with waves that fade out about a cutoff of 510 eV and end at 561, the one k-point (¼, ¼, ¼) and 0.01 eV of Gaussian smearing. The meta-GGA r²SCAN and the screened hybrid HSE06 each relaxed all the atoms, at a fixed lattice. The learned potential PET-MAD, which knows no charge, relaxed 12 starts of the bare defect and 40 with the passivant, and proposed their forms. Rough neutral single points, and then the relaxed states' orbitals, suggested which charges could be stable with the Fermi level between about -1.6 and 4.7 eV on HSE06's scale below. No charge past ±4 was tried, nor past ±2 in a cell that differs from the clean one only by an O atom or an added H. r²SCAN relaxed the likeliest forms, and any that were built by rule, with the charge +1, 0 or −1 when bare and 0 with the passivant. In each charge that the passivated one held, it also relaxed any new form among the lowest two that another learned potential found from those forms and 32 or more distortions. For the passivated defect that search had two rounds, whose starts and forms are counted together, repeats included. The second had more and other distortions, and handed up to twice as many forms to r²SCAN. HSE06 relaxed the lowest of them, and further starts. Each charge's lowest state was then solved again with a free spin and a search for lower electronic states. A charge counts only if it stays at the defect, and its periodic images are removed by this study's own solution of Komsa and Pasquarello's model for layered dielectrics. The single points are only of the charges that HSE06 holds. So small a cell can't show a shallow level. A layer's band edges are calculated apart, in the same functional on a k-mesh, and lined up by the potential at its inner atoms. They are the bulk material's, and lack a thin layer's confinement, though a monolayer's are those of the lone sheet. A crystal's have r²SCAN's shift from spin–orbit coupling, which nothing else has, and a glass's lie in the tails of its bands. No energy has vibrations or temperature.", "known_errors": "Against 10 measured activation energies of H₂'s reaction with dangling bonds and of the H's loss, with zero-point terms, HSE06 was 0.35 eV off on average (16% of their size). That missed our marks, but beat predicting no change between like cases. The others' mean misses were: HISS 0.36 eV (17%), r²SCAN 0.39 eV (18%). At the Si and Ge of a channel, its barriers counted from H₂ in the gas were on average 0.33 eV too low (21%), and its energies to free an H atom 0.48 eV too high (18%). Some of the measured barriers count from H₂ dissolved in the oxide, which could move that first error by 0.1 eV (6%) either way. Those are all in Si, SiGe, SiC or SiO₂, and no other material's, passivant's or step's energy was checked. r²SCAN's anharmonic X–H stretches were on average 2.6% from 12 measured ones, some of them on free surfaces. That failed our check, as it did no better between like cases than predicting no change. Against 10 measured levels of dangling bonds at Si and SiC under SiO₂, HSE06 was 0.58 eV off on average (28% of the gap). That failed our check, as it did no better between like cases than predicting no change. On Si its +1/0 levels were on average 0.31 eV too low (28%), and its 0/−1 levels 0.13 eV too high (12%). On SiC those of a C adatom over a second-layer C, which may not be the measured centre, were 2.01 eV too high (62%). On the hollow site, which was tried afterwards, its +1/0 level was 0.43 eV too low (13%), and its 0/−1 level 0.92 eV too high (28%). Against 46 measured levels of main-group defects in bulk crystals, placed in the middle of such stacks' channels, HSE06 gave a value for 43, and was 0.13 eV off on average (7% of the gap). That missed our marks, but beat predicting no change between like cases. Against 24 measured levels of transition metals placed likewise, HSE06 was 0.18 eV off on average (13% of the gap). That passed our check. Against 9 measured levels in insulators, which are less surely assigned, HSE06 gave a value for 7, and was 0.54 eV off on average (8% of the insulator's calculated gap), mostly too low. That missed our marks, but beat predicting no change between like cases. Against 36 measured valence offsets at insulators, HSE06 was 0.73 eV off on average (36% of their size), mostly too low. That missed our marks, but beat predicting no change between like cases. HSE06's isotropic hyperfine couplings were a median of 22% from 9 measured ones. That missed our marks, but beat predicting no change between like cases. This stack's HSE06 barrier for holes from 4H-SiC into amorphous SiO₂, at its (0001) face, is 0.64 eV (23%) under the median of 4 laboratories' measurements, which span 1.1 eV. This stack's HSE06 barrier for electrons from the valence edge of 4H-SiC into amorphous SiO₂, at its (0001) face, is 0.72 eV (12%) under one laboratory's measurement. A 4×4 k-mesh moved r²SCAN's formation energies of seven defects by up to 0.03 eV (about 1%) in a stack on Si that is 12 Å wide, and a Si vacancy's by 0.18 eV (about 5%) in one of 11 Å. The search for forms had one round unless the method says two, and it can miss a lower one, above all in a glass. After one round, a harder search put some charge over 0.1 eV lower in r²SCAN in 18 of 70 random defects, by 0.55 eV on average (19% of those formation energies) and up to 1.3. After two, a third round did so in 8 of 50 others, by 0.47 eV on average (23% of those formation energies) and up to 1.0. A state with fewer than two unpaired electrons had our DFT code's light search for lower electronic states, and its standard one lowered none of 180 such states. In 139 defects, VASP's r²SCAN levels on the same structures differed by 0.02 eV on average (0.8% of the first layer's HSE06 gap). In 73 cases drawn at random, a wider search from another seed found a passivated form over 0.1 eV lower in r²SCAN for 21, by up to 3.44 eV (74% of its binding energy). In 69 cases, VASP's r²SCAN binding energy on the same structures differed by 0.03 eV on average (0.5%).", "notes": ["The stack was built round an H atom at this site, so a larger passivant may have less room than one that was there as the insulator grew.", "In each charge the search preferred forms in which the passivant stays as a cap on that atom. One with other bonds can be lower.", "The lone interstitial: In HSE06's charge +1 it brings the new bonds Si87–F283 and C102–F283. In HSE06's charge −1 it brings the new bonds Si113–F283, Si116–F283 and Si117–F283.", "Bare: At a level outside the gap of 4H-SiC, one of the two charges would in time give its carrier to those bands. It stays at the defect here, since this thin cell's gap is wider or its own atoms hold it.", "With the passivant: No other charge was run, as no form had an orbital at the defect that could take one in that range. This cell can't show a shallow level.", "The interstitial F that some binding energies count from isn't at the named place in every charge. In HSE06 its charge −1 lies 5.1 Å into the 4H-SiC."], "conventions": "Edges, levels and orbitals count from each functional's own valence edge of 4H-SiC, where that layer comes nearest to the bare defect, though a lone interstitial inside that layer counts from the edge at its own place. A built-in field makes that edge vary with depth, which moves any energy that changes the charge. A binding energy is what it takes to remove the passivant, and a reaction energy is negative where passivation gives energy off. An energy at an edge or at mid-gap has the Fermi level there in 4H-SiC, and each defect in its lowest held charge. Atoms keep their numbers in the clean stack, added ones follow those, and z runs across the layers. Each near atom is at its periodic image nearest the defect, so a bond may cross the cell's edge. An IAO charge is an atom's charge in our DFT code's intrinsic atomic orbitals.", "band_edges_eV": {"HSE06": {"4H-SiC": {"valence": 0.0, "conduction": 3.13}, "amorphous SiO₂": {"valence": -2.36, "conduction": 5.11}}, "HISS": {"4H-SiC": {"valence": 0.0, "conduction": 3.67}, "amorphous SiO₂": {"valence": -2.67, "conduction": 5.87}}, "TASK": {"4H-SiC": {"valence": 0.0, "conduction": 2.96}, "amorphous SiO₂": {"valence": -2.12, "conduction": 6.38}}, "r²SCAN": {"4H-SiC": {"valence": 0.0, "conduction": 2.6}, "amorphous SiO₂": {"valence": -1.92, "conduction": 4.44}}, "G₀W₀ from HSE06, in the bulk crystal, on HSE06's scale, with no like correction to the defect's levels": {"known_error": "G₀W₀'s edges aren't shown to be better than the hybrids'. It has no vertex terms or vibrations, its gap of Si is 1.41 eV, or 26% over the 1.12 measured at room temperature, and a start from r²SCAN made seven crystals' gaps 6 to 15% narrower.", "4H-SiC": {"valence": -0.68, "conduction": 3.01}}}, "binding_energy_eV": {"against a free F atom": {"with both in charge 0": {"HSE06": 3.76, "HISS": 3.75, "r²SCAN": 3.85}, "at the valence edge": {"HSE06": 3.76, "HISS": 3.75, "r²SCAN": 3.85}, "at mid-gap": {"HSE06": 3.76, "HISS": 3.75, "r²SCAN": 3.85}, "at the conduction edge": {"HSE06": 2.39, "HISS": 2.27, "r²SCAN": 2.62}}, "against interstitial F, as found at one place 7.3 Å into the 4H-SiC": {"at the valence edge, where HSE06 gives that the charge +1": {"HSE06": 3.53, "r²SCAN": 3.8}, "at mid-gap, where HSE06 gives that the charge −1": {"HSE06": 4.16, "r²SCAN": 3.88}, "at the conduction edge, where HSE06 gives that the charge −1": {"HSE06": 1.22, "r²SCAN": 1.34}}}, "reaction_energy_at_mid-gap_eV": {"exchanging atoms with F₂ molecules": {"HSE06": -2.98, "HISS": -3.1, "r²SCAN": -3.0}, "from HF, giving off 1/2 H₂": {"HSE06": -0.08, "HISS": -0.06, "r²SCAN": -0.18}}, "effect on the gap of 4H-SiC": {"bare, it has a deep level in the gap; with the passivant, it is neutral across the gap": ["HSE06", "HISS", "r²SCAN"]}, "lowest_held_charges_as_the_Fermi_level_rises_through_that_gap": {"bare": {"HSE06": ["0", "−1"], "HISS": ["0", "−1"], "TASK": ["0", "−1"], "r²SCAN": ["0", "−1"]}, "passivated": {"HSE06": ["0"], "HISS": ["0"], "r²SCAN": ["0"]}}, "charge_transition_levels_eV": {"bare": {"+1/0": {"HSE06": -0.19, "HISS": -0.16, "TASK": -0.34}, "0/−1": {"HSE06": 1.77, "HISS": 2.2, "TASK": 1.34, "r²SCAN": 1.37}}, "passivated": "No deep level was found."}, "agreement_of_the_functionals": {"spread_of_the_binding_energy_at_mid-gap": "0.10 eV, or 3% of HSE06's binding energy", "all_give_the_reaction_with_the_elements_one_sign": true, "all_give_one_effect_on_the_gap": true}, "bare_at_mid-gap_in_HSE06": [{"charge": "0", "net_spin_moment_mu_B": 1, "atoms": [{"atom": "C4", "bonds_angstrom": {"Si30": 1.839, "Si18": 1.84, "Si21": 1.845}, "bond_angles_degrees": [113.6, 115.2, 115.6], "iao_charge": -0.83, "iao_charge_in_the_clean_stack": -0.99}], "largest_move_of_a_host_atom_angstrom": {"within 5 Å": 0.15, "beyond": 0.01}, "hirshfeld_spins": {"C4": 0.6}, "hyperfine_couplings_MHz": [{"atom": "C4", "isotope": "C-13", "isotropic": 101.3, "principal_values": [36.4, 36.4, 231.0]}, {"atom": "Si21", "isotope": "Si-29", "isotropic": 32.5, "principal_values": [31.5, 31.8, 34.3]}, {"atom": "Si18", "isotope": "Si-29", "isotropic": 31.4, "principal_values": [30.0, 30.7, 33.3]}, {"atom": "Si30", "isotope": "Si-29", "isotropic": 31.4, "principal_values": [29.9, 30.9, 33.2]}], "localised_orbitals": [{"eV": 2.23, "spin": "down", "filling": 0.0, "share_on_the_near_atoms": 0.86, "largest_shares": {"C4": 0.56}}], "included_correction_for_periodic_images_eV": 0.0}], "passivated_in_HSE06": [{"charge": "0", "net_spin_moment_mu_B": 0, "atoms": [{"atom": "F283", "bonds_angstrom": {"C4": 1.423}, "iao_charge": -0.32}, {"atom": "C4", "bonds_angstrom": {"F283": 1.423, "Si18": 1.882, "Si30": 1.885, "Si21": 1.89}, "bond_angles_degrees": [106.4, 106.6, 108.0, 110.8, 112.2, 112.4], "iao_charge": -0.5, "iao_charge_in_the_clean_stack": -0.99}], "new_bonds_angstrom": {"C4–F283": 1.42}, "largest_move_of_a_host_atom_angstrom": {"within 5 Å": 0.19, "beyond": 0.06}, "included_correction_for_periodic_images_eV": 0.0, "near_atoms_angstrom": {"C4": [0.0, 0.03, 0.71], "F283": [0.0, -0.03, -0.71], "Si18": [-0.41, -1.71, 1.32], "Si21": [1.74, 0.57, 1.22], "Si30": [-1.31, 1.26, 1.25], "O271": [-1.93, -2.15, -0.76], "O282": [-1.81, 1.59, -1.82], "C8": [2.98, -0.64, 0.47], "O273": [1.91, -1.05, -2.2], "C14": [-2.1, -2.2, 0.67], "O251": [0.62, 2.45, -1.82], "C3": [0.79, -2.96, 0.58], "C1": [-0.85, 2.95, 0.62], "C15": [-3.0, 0.78, 0.55], "Si198": [-0.84, 2.78, -1.25], "C36": [1.73, 0.54, 3.1], "C45": [-1.28, 1.26, 3.12], "C33": [-0.4, -1.69, 3.16], "O261": [-0.46, -2.11, -2.92]}}], "run_times": ["r²SCAN relaxation in our DFT code, 20 runs (281 to 283 atoms): 48 to 375 s each on 16 vCPUs (AMD EPYC, AMD EPYC 9755, Intel Xeon).", "search of the defect's forms with the learned potential PET-MAD, 5 runs (281 to 283 atoms): 245 to 485 s each on 16 vCPUs (AMD EPYC, Intel Xeon).", "r²SCAN single point with a search for lower states in our DFT code, 8 runs (281 to 283 atoms): 83 to 288 s each on 16 vCPUs (AMD EPYC, AMD EPYC 9755, Intel Xeon 6975P-C).", "r²SCAN rough single points on the proposed forms in our DFT code, 9 runs (281 to 283 atoms): 27 to 239 s each on 16 vCPUs (AMD EPYC, AMD EPYC 9755, Intel Xeon, Intel Xeon 6975P-C).", "HSE06 relaxation in our DFT code, 5 runs (282 to 283 atoms): 221 to 1,513 s each on 16 vCPUs (AMD EPYC, Intel Xeon 6975P-C, Intel Xeon Platinum 8488C).", "HSE06 single point with a search for lower states in our DFT code, 4 runs (281 to 282 atoms): 29 to 37 s each on one H200.", "HSE06 relaxation in our DFT code, 3 runs (281 atoms): 14 to 25 s each on one H200.", "HISS single point with a search for lower states in our DFT code, 4 runs (281 to 282 atoms): 48 to 66 s each on one H200.", "TASK single point with a search for lower states in our DFT code, 4 runs (281 to 282 atoms): 84 to 507 s each on 16 vCPUs (AMD EPYC).", "relaxations with a learned potential, and not DFT, 8 runs (282 to 283 atoms): 6 to 15 s each on one shared H100.", "HSE06 single point with a search for lower states in our DFT code, 4 runs (282 to 283 atoms): 479 to 1,158 s each on 32 vCPUs (AMD EPYC, AMD EPYC 9755).", "HISS single point with a search for lower states in our DFT code (282 atoms): 1,003 s on 32 vCPUs (Intel Xeon)."]}